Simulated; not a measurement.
{"material": "amorphous SiO₂/largely crystalline HfO₂ with an oxide layer of 50% Gd and 50% Nb", "family": "dipole layers between amorphous silica and largely crystalline hafnia", "design": {"dopant": "Nb", "codopant": "Gd", "share": 50}, "added_cations_1e14_per_cm2": {"Gd": 3.63, "Nb": 3.63}, "method": "Learned potentials made this structure. NEP89 quenched the two films, and PET-MAD relaxed them, and then, with every mass set to 25 u, melted the middle of the stack at 5000 K, held it at 3200 K for 4.5 ps, cooled it to 1400 K in 9 ps and then to 100 K, and relaxed it. r²SCAN in VASP at 420 eV (PAW, Γ point, dipole correction) then relaxed it for up to 12 steps, towards 0.12 eV/Å. Atoms tagged 0 stayed where the potentials put them, and those tagged 2 moved as one body. A threshold shift is the vacuum step of a blank, which is the same stack with a layer of HfO₂, less this stack's. The learned potential is poor for open 4f shells, so it melted Y in place of Gd, and only the DFT relaxation tells the two apart. There Gd is trivalent, with its 4f electrons held in the core, so their levels are left out of the gap. Our DFT code has no PAW file of Eu, Gd or Yb with 4f in the core, so VASP calculated these cells. The undoped ones are our DFT code's.", "check_against_measurements": "This method missed its check: for six elements, differences between mean shifts were 0.32 V off, where 0.25 was allowed and predicting no change gives 0.44. That supports a large change's direction, and not its size. The other quantities are unchecked. Measured with Gd alone, in other stacks: about −0.35 V from a cap of unknown dose, though +0.11 V without the gate's silicon overlayer (Caraveo-Frescas et al., Applied Physics Letters, 2012). No measured shift was compared for Nb.", "limits": "There is no silicon channel, gate metal or fixed charge, and the layer was put at the interface by hand. The potentials have no explicit long-range electrostatics. PET-MAD's energies favour large dipoles more than r²SCAN's do, so it probably exaggerates differences between layers. The slab's free faces can set its gap. The melt's height is fixed by an assumed volume for each oxide, which the added thickness mostly repeats.", "note": "This is one small glass. Its step scatters from glass to glass by 0.6 to 1.2 V, depending on the layer, so only the mean of many is a prediction. A state's shares are of its weight inside VASP's PAW spheres, and another division would give other shares.", "zero_of_the_shifts": "The blank only adds HfO₂ to HfO₂, which should shift nothing, yet its vacuum step lies 0.26 ± 0.05 V from that of the stack with no layer, for an unknown cause. So the zero of these shifts is unsure by about that much, and those from the blank were mostly more negative than the measured ones. This layer's mean shift is negative from the blank and positive from the stack with no layer, so the calculation doesn't show which way it moves a threshold.", "threshold_shift_of_all_cells_V": {"mean": -0.213, "standard_error": 0.074, "cells": 127, "mean_from_the_stack_with_no_layer": 0.05}, "r2SCAN": {"vacuum_step_hafnia_less_silica_eV": -2.22, "slab_gap_eV": 2.303, "highest_filled_state_shares": {"O": 0.99, "Si": 0.01, "Hf": 0.0, "Nb": 0.0, "Gd": 0.0}, "lowest_empty_state_shares": {"O": 0.15, "Si": 0.01, "Hf": 0.01, "Nb": 0.83, "Gd": 0.01}, "threshold_shift_V": -0.165, "largest_force_left_eV_per_angstrom": 0.167, "dopants": {"Gd": {"effective_coordination_number": 5.1, "oxygen_bond_angstrom": 2.304, "share_of_its_oxygens_on_Si": 0.33, "share_of_its_oxygens_on_Hf": 0.33}, "Nb": {"effective_coordination_number": 4.35, "oxygen_bond_angstrom": 1.915, "share_of_its_oxygens_on_Si": 0.19, "share_of_its_oxygens_on_Hf": 0.38}}, "Si_O_Si_bridges": 45, "oxygens_on_one_Si": 7, "O_O_bonds": 0}, "structure_from_the_learned_potentials": {"cell_angstrom": [10.5, 10.5, 30.0], "elements": "O Si Si Si O O O Si O O O Si Si O Si O Si Si Si O Si O O Si O O O Si Si O O O O O Si O O Si O O Si O O O O Si O O Si O O O O Si O Si O O O Si Si O O Si O O O O O O O O Hf O O Hf O O O O Hf O O Hf Hf O Hf O O O Hf O Hf O O O O O Hf O Hf O O O Hf O O Hf O O Hf Hf O O Hf O O O O Hf Hf O O O O Hf O Hf O O Hf O O O Hf O O O Hf O Hf O O Hf O O O O Nb O O Gd O O Gd O O Gd Gd O O Nb Nb O O Nb O O", "tags": "111000111110010001101110010110011100010110000011001010110000011100100001212122111212211222111112212121112212111121222211221111222212112222221121111111111111111111111111", "positions_angstrom": [[8.978, 5.691, 16.288], [4.357, 4.767, 11.569], [6.616, 7.094, 9.392], [1.159, 3.825, 6.26], [6.919, 7.622, 6.276], [6.469, 1.469, 6.497], [10.193, 4.046, 10.148], [9.09, 3.396, 11.154], [6.555, 5.208, 17.149], [7.952, 0.548, 12.166], [3.993, 9.146, 11.35], [8.874, 3.632, 6.585], [10.361, 4.846, 8.76], [1.103, 9.739, 15.833], [3.841, 4.795, 6.064], [1.033, 4.197, 7.846], [7.846, 0.888, 7.174], [7.784, 0.88, 10.395], [4.529, 10.347, 10.336], [4.77, 3.497, 5.665], [7.352, 5.614, 11.584], [9.535, 0.664, 10.312], [3.73, 6.287, 11.699], [8.081, 8.376, 7.159], [1.217, 0.791, 8.496], [8.506, 4.627, 12.048], [1.856, 8.238, 7.677], [2.314, 9.129, 14.971], [0.347, 0.028, 9.67], [8.982, 2.022, 6.879], [10.392, 9.069, 9.129], [5.917, 4.974, 11.979], [5.769, 7.603, 10.658], [7.667, 7.052, 12.297], [2.26, 1.358, 7.394], [3.602, 4.779, 7.663], [3.718, 9.927, 8.887], [9.133, 1.264, 13.031], [2.317, 4.683, 5.471], [7.838, 2.563, 10.54], [3.697, 1.939, 12.508], [7.567, 8.204, 8.719], [1.594, 2.268, 6.245], [10.159, 4.002, 5.634], [4.715, 6.122, 5.742], [6.066, 3.047, 6.548], [3.756, 3.57, 12.518], [6.132, 0.141, 10.435], [0.318, 7.854, 8.153], [0.245, 6.421, 8.926], [1.362, 10.329, 10.962], [8.157, 9.908, 6.618], [2.212, 1.43, 13.009], [4.162, 3.597, 8.605], [9.859, 2.503, 12.255], [4.61, 7.711, 11.799], [7.372, 3.883, 6.023], [3.384, 2.216, 8.206], [7.768, 0.681, 8.76], [3.17, 9.232, 7.511], [5.41, 7.195, 6.752], [4.124, 4.149, 10.102], [7.478, 5.858, 9.988], [1.405, 0.066, 12.535], [5.585, 6.609, 8.267], [2.811, 0.039, 6.617], [3.931, 1.231, 11.07], [9.612, 7.793, 7.032], [8.996, 4.578, 7.908], [4.389, 8.449, 6.82], [5.712, 3.369, 8.12], [2.109, 9.368, 13.377], [4.118, 10.471, 24.1], [9.52, 8.693, 20.811], [5.591, 10.472, 22.715], [3.124, 10.49, 20.348], [2.826, 8.728, 24.472], [8.111, 6.97, 22.521], [8.905, 1.748, 14.57], [4.488, 10.349, 18.739], [0.386, 1.574, 19.009], [8.114, 3.471, 22.522], [6.96, 8.711, 20.818], [4.118, 3.471, 24.103], [6.702, 5.224, 23.007], [4.231, 8.697, 20.591], [0.455, 5.32, 19.193], [5.586, 6.972, 22.713], [0.019, 1.721, 24.523], [0.019, 8.722, 24.526], [5.779, 1.477, 18.944], [9.53, 5.248, 20.788], [8.293, 3.524, 20.388], [6.95, 1.655, 20.799], [1.725, 5.205, 20.817], [2.865, 10.472, 22.514], [5.266, 8.72, 24.528], [1.716, 10.461, 18.886], [9.37, 3.471, 24.103], [7.148, 6.999, 18.907], [1.452, 5.226, 23.001], [1.751, 1.716, 20.829], [9.386, 4.039, 18.695], [9.834, 7.02, 18.889], [1.456, 1.723, 23.0], [0.334, 6.974, 22.71], [6.916, 6.92, 15.02], [6.706, 1.721, 23.008], [4.278, 1.806, 20.308], [1.599, 3.43, 18.853], [5.669, 8.688, 19.095], [8.449, 6.962, 20.49], [5.59, 3.472, 22.716], [6.938, 5.171, 20.733], [1.455, 8.724, 22.999], [0.339, 10.473, 22.709], [0.017, 5.223, 24.526], [5.264, 5.223, 24.529], [9.746, 10.323, 18.929], [3.033, 3.447, 20.366], [9.368, 6.972, 24.103], [8.116, 10.465, 22.522], [4.116, 3.787, 18.396], [9.472, 1.829, 20.423], [7.01, 10.394, 18.865], [8.332, 10.454, 20.408], [2.863, 3.474, 22.519], [9.373, 10.469, 24.102], [8.077, 5.224, 24.476], [8.079, 1.724, 24.478], [0.466, 8.742, 19.38], [2.823, 5.228, 24.472], [6.906, 3.239, 18.772], [2.178, 2.644, 16.017], [6.704, 8.722, 23.006], [2.859, 6.981, 22.517], [0.338, 3.474, 22.71], [2.827, 1.724, 24.471], [4.115, 6.974, 24.101], [5.267, 1.721, 24.529], [3.192, 6.919, 20.407], [4.244, 5.097, 20.603], [8.077, 8.721, 24.479], [5.676, 5.159, 19.032], [1.161, 5.303, 17.086], [8.898, 8.259, 16.832], [10.452, 0.248, 13.271], [3.84, 9.696, 15.391], [2.674, 4.114, 16.967], [4.748, 1.43, 13.708], [1.74, 8.805, 20.914], [0.108, 7.172, 15.981], [10.043, 2.013, 17.222], [3.769, 5.121, 15.91], [0.43, 1.306, 15.435], [4.579, 6.873, 18.848], [1.786, 7.094, 18.983], [4.604, 7.092, 15.43], [8.312, 3.653, 16.907], [2.371, 7.55, 15.298], [5.143, 7.793, 13.332], [5.342, 0.371, 15.148], [7.583, 6.993, 16.961], [6.751, 9.834, 14.545], [9.317, 8.05, 14.221], [7.583, 8.137, 13.804], [5.763, 1.353, 16.638], [5.908, 8.155, 16.984]]}, "structure_after_r2SCAN": {"cell_angstrom": [10.5, 10.5, 30.0], "elements": "O Si Si Si O O O Si O O O Si Si O Si O Si Si Si O Si O O Si O O O Si Si O O O O O Si O O Si O O Si O O O O Si O O Si O O O O Si O Si O O O Si Si O O Si O O O O O O O O Hf O O Hf O O O O Hf O O Hf Hf O Hf O O O Hf O Hf O O O O O Hf O Hf O O O Hf O O Hf O O Hf Hf O O Hf O O O O Hf Hf O O O O Hf O Hf O O Hf O O O Hf O O O Hf O Hf O O Hf O O O O Nb O O Gd O O Gd O O Gd Gd O O Nb Nb O O Nb O O", "tags": "111000111110010001101110010110011100010110000011001010110000011100100001212122111212211222111112212121112212111121222211221111222212112222221121111111111111111111111111", "positions_angstrom": [[8.956, 5.379, 16.102], [4.348, 4.729, 11.571], [6.626, 7.078, 9.377], [1.159, 3.825, 6.26], [6.919, 7.622, 6.276], [6.469, 1.469, 6.497], [10.208, 4.044, 10.152], [9.103, 3.383, 11.142], [6.502, 4.921, 17.018], [7.913, 0.58, 12.158], [4.004, 9.127, 11.349], [8.874, 3.632, 6.585], [10.361, 4.846, 8.76], [1.097, 9.476, 15.804], [3.841, 4.795, 6.064], [1.033, 4.197, 7.846], [7.846, 0.888, 7.174], [7.765, 0.886, 10.386], [4.521, 10.334, 10.325], [4.77, 3.497, 5.665], [7.344, 5.565, 11.545], [9.524, 0.658, 10.321], [3.729, 6.252, 11.703], [8.081, 8.376, 7.159], [1.217, 0.791, 8.496], [8.509, 4.605, 12.041], [1.856, 8.238, 7.677], [2.296, 8.926, 14.887], [0.331, 0.033, 9.652], [8.982, 2.022, 6.879], [10.392, 9.069, 9.129], [5.915, 4.925, 11.972], [5.762, 7.572, 10.634], [7.673, 7.017, 12.211], [2.26, 1.358, 7.394], [3.602, 4.779, 7.663], [3.718, 9.927, 8.887], [9.101, 1.27, 13.018], [2.317, 4.683, 5.471], [7.835, 2.571, 10.534], [3.654, 1.898, 12.493], [7.567, 8.204, 8.719], [1.594, 2.268, 6.245], [10.159, 4.002, 5.634], [4.715, 6.122, 5.742], [6.066, 3.047, 6.548], [3.745, 3.53, 12.526], [6.122, 0.142, 10.418], [0.318, 7.854, 8.153], [0.245, 6.421, 8.926], [1.353, 10.304, 10.93], [8.157, 9.908, 6.618], [2.164, 1.394, 12.979], [4.162, 3.597, 8.605], [9.862, 2.496, 12.26], [4.614, 7.68, 11.772], [7.372, 3.883, 6.023], [3.384, 2.216, 8.206], [7.768, 0.681, 8.76], [3.17, 9.232, 7.511], [5.41, 7.195, 6.752], [4.107, 4.122, 10.109], [7.465, 5.812, 9.95], [1.363, 0.032, 12.496], [5.585, 6.609, 8.267], [2.811, 0.039, 6.617], [3.908, 1.212, 11.053], [9.612, 7.793, 7.032], [8.996, 4.578, 7.908], [4.389, 8.449, 6.82], [5.712, 3.369, 8.12], [2.058, 9.327, 13.335], [4.069, 10.161, 23.942], [9.463, 8.379, 20.656], [5.542, 10.162, 22.557], [3.087, 10.182, 20.204], [2.777, 8.419, 24.314], [8.062, 6.661, 22.363], [8.881, 1.752, 14.57], [4.464, 10.056, 18.631], [0.364, 1.258, 18.948], [8.065, 3.162, 22.364], [6.914, 8.407, 20.68], [4.069, 3.162, 23.945], [6.653, 4.915, 22.848], [4.171, 8.39, 20.434], [0.387, 4.995, 19.046], [5.536, 6.663, 22.555], [-0.03, 1.411, 24.365], [-0.03, 8.413, 24.367], [5.742, 1.189, 18.856], [9.484, 4.926, 20.651], [8.244, 3.234, 20.229], [6.896, 1.339, 20.669], [1.674, 4.911, 20.665], [2.816, 10.163, 22.356], [5.217, 8.411, 24.37], [1.683, 10.149, 18.767], [9.321, 3.162, 23.945], [7.094, 6.692, 18.803], [1.403, 4.916, 22.843], [1.699, 1.41, 20.696], [9.3, 3.769, 18.533], [9.781, 6.693, 18.773], [1.406, 1.414, 22.842], [0.285, 6.665, 22.552], [6.931, 6.72, 14.902], [6.656, 1.412, 22.85], [4.203, 1.518, 20.16], [1.546, 3.131, 18.747], [5.633, 8.393, 18.968], [8.41, 6.643, 20.354], [5.541, 3.163, 22.558], [6.9, 4.879, 20.6], [1.406, 8.414, 22.84], [0.29, 10.164, 22.551], [-0.032, 4.913, 24.367], [5.215, 4.913, 24.371], [9.721, 10.036, 18.838], [2.992, 3.167, 20.237], [9.319, 6.663, 23.944], [8.067, 10.156, 22.364], [4.077, 3.521, 18.288], [9.404, 1.545, 20.284], [6.974, 10.098, 18.74], [8.284, 10.148, 20.269], [2.814, 3.164, 22.36], [9.324, 10.16, 23.944], [8.028, 4.915, 24.318], [8.03, 1.414, 24.319], [0.407, 8.429, 19.242], [2.774, 4.918, 24.314], [6.836, 2.953, 18.667], [2.256, 2.326, 15.894], [6.655, 8.412, 22.848], [2.81, 6.672, 22.358], [0.289, 3.165, 22.552], [2.778, 1.415, 24.313], [4.066, 6.664, 23.943], [5.218, 1.412, 24.37], [3.136, 6.621, 20.248], [4.197, 4.807, 20.468], [8.028, 8.412, 24.321], [5.643, 4.876, 18.904], [1.111, 4.991, 16.958], [8.931, 7.968, 16.77], [10.388, 0.198, 13.214], [3.818, 9.478, 15.34], [2.678, 3.838, 16.851], [4.693, 1.328, 13.672], [1.687, 8.483, 20.762], [0.126, 6.875, 15.837], [10.05, 1.722, 17.162], [3.739, 4.886, 15.779], [0.467, 1.066, 15.38], [4.534, 6.576, 18.71], [1.733, 6.794, 18.823], [4.607, 6.88, 15.35], [8.265, 3.293, 16.665], [2.359, 7.328, 15.088], [5.167, 7.742, 13.297], [5.292, 0.214, 15.085], [7.591, 6.684, 16.85], [6.785, 9.76, 14.522], [9.362, 7.917, 14.154], [7.603, 8.044, 13.764], [5.726, 1.186, 16.601], [5.912, 7.922, 16.902]]}, "run_times": ["melt and quench of 2 cells with the learned potential PET-MAD, 64 runs (168 atoms): 2,176 to 6,065 s each on 4 vCPUs (AMD EPYC, Intel Xeon).", "r²SCAN relaxation in VASP, 128 runs (168 atoms): 936 to 8,833 s each on 16 vCPUs (AMD EPYC, Intel Xeon).", "HSE06 single point in VASP, 4 runs (168 atoms): 1,689 to 2,091 s each on 16 vCPUs (AMD EPYC)."]}